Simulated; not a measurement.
{"formula": "Li3CrCl6", "space_group": "R-3", "property": "refractive index and optical absorption", "method": {"name": "r²SCAN+U by independent particles, moved to HSE06's gap, without excitons, local fields, phonons or spin–orbit coupling", "program": "dft", "known_error": "We have no test on magnets, and in our tests on 54 other crystals with direct gaps over 1.2 eV, it missed the refractive index measured below the gap by 3% on average."}, "notes": ["In a magnet one shift for all transitions is crude, and those within an ion's own shell, which colour many such crystals, are missing.", "The onsets share the error of HSE06's gap. In our tests on 44 magnetic insulators of 3d metals, HSE06 missed the measured gap, mostly an edge of absorption, by 0.7 eV on average, and was usually too wide.", "Coordinates of k are in the reciprocal axes of the conventional cell.", "The remaining notes are on the crystal's structure and ground state.", "In our tests on five chlorides and bromides, the gap in r²SCAN with a U was up to 1.5 eV too narrow.", "r²SCAN+U can choose the wrong magnetic order, or give one to a crystal that really has none."], "caution": "The crystal's structure or ground state is in some doubt; see the notes after the results.", "structure": {"cell": {"a": 10.581, "c": 12.551}, "sites": [["Li", "18f", 0.0565, 0.2703, 0.2014], ["Cr", "3a", 0, 0, 0], ["Cr", "3b", 0, 0, 0.5], ["Cl", "18f", 0.0177, 0.1939, 0.3955], ["Cl", "18f", 0.0239, 0.1884, 0.887]], "relaxed_in": "r²SCAN+U (U = 1 eV on Cr)", "starting_structure": "a calculated one from the Alexandria database"}, "values": {"refractive_index_at_long_wavelengths": 1.8, "electronic_permittivity": 3.23, "refractive_index_at_589_nm": 1.84, "birefringence_at_long_wavelengths": 0.005, "birefringence_at_589_nm": 0.006, "abbe_number": 25, "onset_of_direct_absorption_at_1_per_μm_eV": 4.22, "onset_above_band_gap_eV": 0.09, "onset_of_direct_absorption_at_10_per_μm_eV": 4.37, "direct_absorption_at_589_nm_per_μm": 0, "efficiency_of_an_ideal_solar_cell_0.5_μm_thick_by_direct_absorption_percent": 0.0}, "ground_state": {"method": "r²SCAN+U", "program": "dft", "energy_above_hull_meV_per_atom": 43, "magnetic_order": "ferromagnetic", "kind_of_order_is_decided_in_this_method": false}, "notes_on_the_results": {"notes": ["Every transition is moved up by 1.19 eV, which makes the least direct gap 4.19 eV, as in HSE06. The band gap in HSE06 is 4.13 eV, and without phonons nothing is absorbed between the two.", "The transition across r²SCAN+U's least direct gap, at the zone-boundary point k = (0.5, 0.5, 0), is forbidden or nearly so: its Kane energy 2|p|²/m is under 0.01 eV. The first transition at that point whose mean Kane energy is 1 eV or more lies 1.68 eV higher.", "The polarisations' onsets lie close together: their spread, from where one reaches 1 per μm to where all do, is 0.03 eV.", "Up to 11 eV, the mean ε₂, smoothed by 0.1 eV, has peaks of 2.1 at 4.6 eV, 3.5 at 6.6 eV and 1.1 at 8.7 eV.", "The remaining notes are on the crystal's structure and ground state.", "Another structure of this formula, one built by analogy in space group P-31c, lies 31 meV per atom below the crystal.", "The magnetic order is undecided, since the lowest states are too close to rank with confidence.", "The gap depends on the order: in r²SCAN+U and on the same k-points, another state, with opposed spins and no net moment, has a gap that is 0.13 eV wider."]}, "run_times": {"this_property": ["HSE06 single point with band energies (20 atoms, 3×3×3 k-mesh, bands at 4 k-points, spin-polarised): 69 s on 16 vCPUs (Intel Xeon).", "r²SCAN+U single point with independent-particle optics (20 atoms, 128 k-points, 156 bands, k·p interpolation between the k-points, spin-polarised): 76 s on 16 vCPUs (Intel Xeon).", "r²SCAN+U single point with independent-particle optics (20 atoms, 128 k-points, 1 k-point for the optics, 47 empty bands, spin-polarised): 36 s on 16 vCPUs (Intel Xeon).", "Together these used 48 vCPU-minutes."]}}